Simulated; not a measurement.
{"formula": "Ni5Pt", "space_group": "C2/m", "property": "magnetic moments under pressure", "method": {"name": "r²SCAN, from cells of slightly less and more volume with the shape and atoms relaxed, at 0 K", "program": "dft", "known_error": "In our tests of r²SCAN on three strongly magnetic metals, the net moment's fall with pressure was within 12% of the measured one in two of them, but three times too small in YFe₂, and in 29 crystals whose d ln m/d ln V was 1 or more, another meta-GGA found no magnetic order in half, and typically differed by a factor of two in the rest."}, "notes": ["The values leave out spin–orbit coupling.", "The remaining notes are on the crystal's structure and ground state.", "r²SCAN can give a metal moments that are too large, or that the real one lacks, and can choose the wrong order."], "caution": "Some of these results are doubtful; see the notes after them.", "structure": {"cell": {"a": 4.385, "b": 7.604, "c": 4.388, "beta": 109.28}, "sites": [["Ni", "2a", 0, 0, 0], ["Ni", "4g", 0, 0.3285, 0], ["Ni", "4h", 0, 0.1664, 0.5], ["Pt", "2d", 0, 0.5, 0.5]], "relaxed_in": "r²SCAN", "starting_structure": "a calculated one from the Alexandria database"}, "values": {"log_moment_slope_with_log_volume": 0.73, "hydrostatic_bulk_modulus_GPa": 203}, "ground_state": {"method": "r²SCAN", "program": "dft", "energy_above_hull_meV_per_atom": 8, "magnetic_order": "ferromagnetic"}, "notes_on_the_results": {"notes": ["With 2% less and more volume (steps of 0.02 in ln V), and the shape and atoms relaxed, in the same magnetic order, the pressure changes by +4.21 and −3.91 GPa, which is a bulk modulus of 203 GPa. Each 1% of volume changes a by 0.30%, b by 0.31% and c by 0.38%, and the angles too.", "The integral of the spin density's size, which is 0.83 μB per atom, changes by −1.29% when squeezed and by +1.62% when stretched, so d ln m/d ln V is 0.73. The net moment changes by −0.036 and +0.053 μB per formula unit.", "Its elastic constants didn't settle whether the structure is mechanically stable, and these results are for it with its symmetry kept."]}, "run_times": {"this_property": ["r²SCAN relaxation in a fixed cell, 9 runs (6 atoms, 11×11×11 k-mesh, spin-polarised): from 31 s to 44 s (both of those: 3 steps) on 16 vCPUs (AMD EPYC), summing to 5.7 min."]}}